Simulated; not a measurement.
{"formula": "CoRhAs", "space_group": "F-43m", "property": "relaxed structure and formation energy", "method": {"name": "r²SCAN", "program": "dft", "known_error": "On magnetic metals in our tests, it missed measured formation enthalpies by 0.08 eV per atom and volumes by 2% on average. Its competing phases and elements may have used any of our builds. Put on one zero, their energies agreed within 0.13 meV per atom in nine of ten, but about one magnetic run in fifty ended in another state."}, "notes": ["A learned potential took the relaxation's first steps, and DFT finished it. No distortion of lower symmetry was looked for, except any that an order of spins or orbitals brings, so the crystal may be unstable against one.", "The hull is built from a list of measured and predicted phases of these elements, in the same method. Most of those were relaxed by a learned potential and then loosely by DFT, which in a few left the potential's cell as it was.", "In our tests the cohesive energies of 22 transition metals missed by 0.4 eV per atom on average, and a compound carries its elements' errors in proportion.", "The states at the Fermi level are averaged over about 0.1 eV.", "r²SCAN puts the magnetic metals Cr, Fe and Co too low in energy beside many of their compounds, so one that has been made can seem unstable, most of all where that element is among its competing phases. In our tests, the formation energies of CoSb, Co₂P, Zr₂Co, HfCo₂, FeGe, FeSi and Cr₃Si lay about 0.1 to 0.2 eV per atom above measured ones, but those of Pt's alloys with Cr or Fe (CrPt₃, FePt, FePt₃ and Fe₃Pt) lay about as far below."], "caution": "Some of these results are doubtful; see the notes after them.", "structure": {"cell": {"a": 5.566}, "sites": [["Co", "4a", 0, 0, 0], ["Rh", "4b", 0.5, 0.5, 0.5], ["As", "4c", 0.25, 0.25, 0.25]], "relaxed_in": "r²SCAN", "before_relaxation": {"source": "a calculated one from the Open Quantum Materials Database", "space_group": "F-43m", "cell": {"a": 5.591}, "sites": [["Co", "4a", 0, 0, 0], ["Rh", "4b", 0.5, 0.5, 0.5], ["As", "4c", 0.25, 0.25, 0.25]]}}, "values": {"formation_energy_eV_per_atom": -0.211, "energy_above_hull_meV_per_atom": 153, "cohesive_energy_eV_per_atom": 4.56, "band_gap_eV": 0.0, "states_at_fermi_level_per_eV_per_atom": 0.4, "unenhanced_sommerfeld_coefficient_mJ_per_K2_per_mol_of_atoms": 0.93, "density_g_per_cm3": 9.12, "volume_Å3_per_atom": 14.37, "magnetic_order": "antiferromagnetic", "kind_of_order_is_decided_in_this_method": true, "net_moment_μB_per_formula_unit": 0.0, "dimensions_of_bonding": 3, "is_polar": false, "nearest_neighbours_Å": {"Co–As": 2.41, "Rh–As": 2.41}, "neighbours": {"Co": "4 As at 2.41 Å and 6 Rh at 2.78 Å [CoAs₄ tetrahedron]", "Rh": "4 As at 2.41 Å and 6 Co at 2.78 Å [RhAs₄ tetrahedron]", "As": "4 Rh at 2.41 Å and 4 Co at 2.41 Å [AsRh₄Co₄ cube]"}, "shortest_distances_of_other_pairs_Å": {"Co–Co": 3.94, "Rh–Rh": 3.94}, "lowest_mixture_of_other_formulas": [{"formula": "RhAs2", "space_group": "P2_1/c", "share_of_atoms": 0.333, "formation_energy_eV_per_atom": -0.568, "structure_is_from": "the Materials Project"}, {"formula": "Rh2As", "space_group": "Fm-3m", "share_of_atoms": 0.333, "formation_energy_eV_per_atom": -0.525, "structure_is_from": "the Materials Project"}, {"formula": "Co", "share_of_atoms": 0.333}], "energy_above_that_mixture_meV_per_atom": 153}, "measured": ["Measured on CoAsRh (Pnma): volume 12.99 Å³/atom (diffraction)."], "notes_on_the_results": {"notes": ["Through its 4 As, Co shares edges with 6 Rh, and corners with 12 Co (Co–As–Co 109°) and 4 Rh. Through its 4 As, Rh shares edges with 6 Co, and corners with 4 Co and 12 Rh (Rh–As–Rh 109°).", "The formation energy is relative to ferromagnetic fcc Co (lower in r²SCAN than its usual form), fcc Rh and black As (not its usual form).", "Another structure of this formula, one built by analogy with a form of NiRhAs, in space group P4/nmm, lies 45 meV per atom below the crystal. That structure has a formation energy of −0.256 eV per atom and 13.1 Å³ per atom, and is listed with 6 atoms in its primitive cell. On its own mesh of k-points, that structure's gap is zero in r²SCAN (a full calculation may find another magnetic order, and a gap that differs by about 1 eV).", "Another structure of this formula, a measured one (COD 1008977) in space group Pnma, lies 39 meV per atom below the crystal.", "Only some starts reach its moments, and DFT often gives such a metal moments that the real one lacks, so this one's may not be real."]}, "run_times": {"relaxation_and_ground_state": ["The learned potential PET-OMat, first guess at the structure, which DFT may not use (3 atoms): 6 s on 4 vCPUs (AMD EPYC).", "r²SCAN single point, 10 runs: from 5 s (3 atoms, 9×9×9 k-mesh, light settings) to 30 s (6 atoms, 512 k-points, spin-polarised, light settings) on 4 vCPUs (Intel Xeon), summing to 1.8 min.", "r²SCAN single point (6 atoms, 2,916 k-points, spin-polarised): 32 s on 16 vCPUs (Intel Xeon).", "r²SCAN relaxation, 6 runs (3 atoms): from 10 s (1,024 k-points, spin-polarised, 4 steps) to 18 s (17×17×17 k-mesh, 4 steps) on 4 vCPUs (Intel Xeon), summing to 89 s.", "r²SCAN relaxation (6 atoms, 500 k-points, spin-polarised, 5 steps): 15 s on 16 vCPUs (Intel Xeon).", "r²SCAN single point with band energies (6 atoms, 2,916 k-points, bands at 266 k-points, spin-polarised): 33 s on 16 vCPUs (Intel Xeon).", "Together these used 35 vCPU-minutes."]}}